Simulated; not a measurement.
{"material": "amorphous Hf₅₀Ba₂₄Si₁₈Zr₈ oxynitride with 22% N", "nominal_atomic_percent": {"Ba": 9.28, "Hf": 19.34, "N": 13.49, "O": 47.83, "Si": 6.96, "Zr": 3.09}, "how_its_cells_were_made": "The learned potential PET-MAD-S 1.6 cooled 6 melts of about 101 atoms (starting temperature 4400 to 4500 K) at 97 to 99 K/ps, with its pressure corrected to DFT's, to 45% of their starting temperature, and then to 300 K in a few ps. VASP, in r²SCAN+rVV10 without spin, then relaxed each glass's atoms and volume at 0 K. Springs kept the hot anions from pairing. So fast a quench leaves more disorder than a real glass has, and the composition may really crystallise or unmix.", "cell": "Number 4 of 6. One cell's values scatter about the glass's.", "atoms_in_the_cell": {"Ba": 9, "Hf": 20, "N": 14, "O": 48, "Si": 7, "Zr": 3}, "structure": {"method": "A learned potential's quench, last relaxed in r²SCAN+rVV10 by our DFT code.", "cubic_cell_side_angstrom": 11.424, "positions_angstrom": {"Ba": [[8.69, 3.57, 10.72], [8.21, 1.62, 7.14], [0.96, 5.77, 7.02], [3.22, 9.3, 6.91], [10.67, 3.89, 4.03], [9.42, 8.27, 5.01], [4.67, 4.67, 8.84], [1.05, 7.89, 3.62], [7.76, 9.36, 8.34]], "Hf": [[4.89, 0.87, 8.0], [9.53, 0.5, 3.59], [6.13, 3.69, 5.11], [6.74, 1.93, 2.59], [0.45, 2.02, 0.86], [3.64, 7.25, 0.9], [3.21, 2.43, 5.87], [0.73, 4.93, 11.18], [4.29, 10.38, 1.86], [8.42, 5.62, 6.81], [5.19, 7.97, 3.75], [7.44, 9.7, 2.44], [5.27, 1.76, 10.98], [11.01, 0.04, 9.55], [5.74, 4.65, 1.22], [8.51, 0.13, 11.29], [0.23, 0.41, 6.34], [1.31, 9.75, 0.12], [1.77, 2.71, 9.11], [1.66, 0.35, 3.51]], "N": [[8.66, 8.18, 1.27], [3.83, 0.52, 6.21], [10.28, 5.95, 10.96], [9.25, 10.71, 1.8], [1.65, 3.06, 11.11], [6.39, 1.76, 4.62], [0.48, 1.35, 8.26], [3.23, 9.06, 11.3], [10.33, 7.66, 8.58], [5.57, 8.65, 1.7], [10.08, 1.08, 5.47], [3.83, 3.42, 4.08], [4.72, 11.26, 0.06], [4.87, 2.59, 1.55]], "O": [[11.39, 8.8, 1.38], [4.07, 10.65, 8.93], [8.72, 2.11, 2.87], [2.08, 2.21, 2.31], [4.63, 5.91, 4.63], [6.37, 1.39, 9.29], [10.23, 1.43, 11.13], [5.11, 2.85, 6.82], [6.32, 11.22, 6.88], [7.24, 1.56, 0.52], [1.03, 0.21, 11.15], [7.35, 9.98, 11.39], [3.81, 2.08, 9.41], [2.17, 10.43, 2.03], [4.54, 9.8, 4.08], [0.94, 8.34, 6.96], [1.98, 5.48, 4.19], [0.86, 9.56, 9.45], [7.63, 5.41, 1.11], [7.94, 7.47, 6.65], [5.25, 8.0, 5.87], [10.73, 10.29, 7.63], [2.5, 3.49, 7.34], [5.23, 6.35, 0.04], [7.17, 8.12, 3.72], [10.14, 9.96, 10.92], [9.01, 5.24, 8.68], [3.62, 6.43, 7.18], [8.09, 10.6, 4.21], [11.37, 0.92, 2.69], [8.03, 7.23, 9.99], [6.11, 11.31, 2.57], [1.98, 6.35, 0.37], [10.41, 6.34, 3.06], [3.78, 0.78, 3.33], [5.98, 3.78, 10.87], [5.56, 8.84, 9.98], [10.98, 3.84, 1.2], [6.08, 5.46, 6.67], [6.52, 3.98, 3.09], [3.33, 7.81, 2.79], [10.08, 5.74, 5.83], [4.02, 5.37, 2.21], [8.97, 0.22, 9.3], [0.94, 10.49, 4.87], [0.94, 4.61, 9.22], [7.97, 3.88, 5.81], [1.44, 1.7, 5.15]], "Si": [[3.44, 5.06, 3.73], [11.41, 8.84, 8.18], [9.89, 9.35, 0.99], [4.42, 9.97, 10.4], [9.53, 6.61, 9.57], [3.67, 2.34, 2.7], [4.9, 6.48, 6.23]], "Zr": [[6.77, 7.95, 11.4], [9.42, 6.29, 1.4], [5.52, 11.41, 5.0]]}}, "density": {"method": "The volume that VASP's r²SCAN+rVV10 gave after the learned potential's quench.", "known_error": "It was 4% from the measured density (root mean square) in 45 oxide glasses and dense films.", "g_per_cm3": 6.95}, "thermal_conductivity": {"method": "Calculated by the harmonic theory of Allen and Feldman, in r²SCAN+rVV10 without spin, by our plane-wave PAW DFT code. That relaxed the cell's atoms again at its volume, to 0.003 eV/Å, and found its force constants by perturbation theory, at 500 eV and Γ. They were interpolated to 4×4×4 wavevectors, with the long-ranged forces of the Born charges. A mode's diffusivity sums its couplings to the others by the heat flux, and we gave that sum's delta function a Gaussian's standard deviation of 1.1 meV, which is four spacings of the lower half of the modes. The modes have Bose–Einstein statistics, and the structure is frozen at every temperature. Anharmonicity, the long free paths of sound waves, any electrons' heat and a film's interfaces are left out.", "known_error": "It usually reads low, and it failed its check on films. For about 55 bulk oxide glasses at room temperature, it gave a median 0.8 of the measured value, and 0.65 to 1.1 for eight in ten. About a quarter of those were measured as diffusivities, which we multiplied by our own heat capacities. For 19 oxide and nitride films the median was 0.8 too, but that range was 0.5 to 1.6, and it predicted the changes between one laboratory's films no better than assuming none. In–Zn and In–Ga–Zn oxides read 0.45 to 0.75, and no oxide of Hf or Zr could be checked. Other temperatures are nearly unchecked, and the cold values can be much lower still, as Si₃N₄'s was at 100 K.", "cautions": ["Some of these results are doubtful; see the notes after them."], "at_300_k_w_per_m_k": 0.594, "along_x_y_and_z_at_300_k_w_per_m_k": [0.584, 0.582, 0.617], "by_temperature_w_per_m_k": {"100 K": 0.33, "150 K": 0.428, "200 K": 0.501, "250 K": 0.555, "300 K": 0.594, "400 K": 0.645, "500 K": 0.674, "600 K": 0.692}, "notes_on_the_results": {"cautions": ["In this cell, some interpolated modes away from Γ are imaginary, and are left out."]}}, "dielectric_response": {"method": "Perturbation theory in r²SCAN+rVV10 by our DFT code, on a shifted 2×2×2 mesh, with the ions' part from the harmonic modes at Γ. One soft mode can dominate that part in a cell.", "known_error": "These weren't themselves checked against measurements. In 356 oxide cells both constants were a median 2% above those of a method in VASP, whose static constant erred by about 25% against measured oxides. That one was 1.6 to 1.8 times too high for five of nine films with much La or Zr, and only 0.4 to 0.6 of the four highest measured constants, those of Nb₂O₅, SrTa₂O₆, LaLuO₃ and a bismuth borate.", "electronic_dielectric_constant": 4.11, "static_dielectric_constant": 18.0, "mean_born_charges_e": {"Ba": 2.83, "Hf": 4.52, "N": -2.83, "O": -2.35, "Si": 3.27, "Zr": 4.59}}, "run_times": ["r²SCAN+rVV10 relaxation, perturbation theory with a field and Allen–Feldman sums in our DFT code (101 atoms): 836 s on 16 vCPUs (AMD EPYC)."]}